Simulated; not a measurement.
{"formula": "Cd5SeS4", "space_group": "R3m", "property": "electric field gradients and quadrupole couplings", "method": {"name": "r²SCAN+rVV10", "program": "dft", "known_error": "In our tests on 74 crystals, 83 quadrupole couplings of various elements lay typically 10% from the measured ones, and within 25% four times in five, though small ones can be far off."}, "notes": ["The gradients are for atoms at rest. Vzz is the tensor's principal value of largest size. A coupling is the size of eQVzz/h, for the isotope's tabulated quadrupole moment Q (Stone, IAEA, INDC(NDS)-0833, 2021). A site's number counts its element's sites in the structure's order.", "The remaining notes are on the crystal's structure and ground state.", "The gap in r²SCAN+rVV10 is typically 20 to 30% too narrow, by our tests."], "values": {"sites": {"Cd1": {"Vzz_1e21_V_per_m2": -1.14, "asymmetry": 0.0}, "Cd2": {"Vzz_1e21_V_per_m2": -0.114, "asymmetry": 0.0}, "Cd3": {"Vzz_1e21_V_per_m2": -0.12, "asymmetry": 0.0}, "Cd4": {"Vzz_1e21_V_per_m2": 1.35, "asymmetry": 0.0}, "Cd5": {"Vzz_1e21_V_per_m2": -0.115, "asymmetry": 0.0}, "Se": {"Vzz_1e21_V_per_m2": 4.23, "asymmetry": 0.0}, "S1": {"Vzz_1e21_V_per_m2": -0.29, "asymmetry": 0.0, "Vzz_axis": "along c (towards a neighbouring Cd)", "isotope": "33S", "quadrupole_coupling_size_MHz": 0.491, "highest_NQR_line_MHz": 0.245}, "S2": {"Vzz_1e21_V_per_m2": -0.45, "asymmetry": 0.0, "Vzz_axis": "along c (towards a neighbouring Cd)", "isotope": "33S", "quadrupole_coupling_size_MHz": 0.749, "highest_NQR_line_MHz": 0.374}, "S3": {"Vzz_1e21_V_per_m2": -0.44, "asymmetry": 0.0, "Vzz_axis": "along c (towards a neighbouring Cd)", "isotope": "33S", "quadrupole_coupling_size_MHz": 0.746, "highest_NQR_line_MHz": 0.373}, "S4": {"Vzz_1e21_V_per_m2": -0.44, "asymmetry": 0.0, "Vzz_axis": "along c (towards a neighbouring Cd)", "isotope": "33S", "quadrupole_coupling_size_MHz": 0.74, "highest_NQR_line_MHz": 0.37}}}, "structure": {"cell": {"a": 4.171, "c": 51.133}, "sites": [["Cd", "3a", 0, 0, 0], ["Cd", "3a", 0, 0, 0.1965], ["Cd", "3a", 0, 0, 0.3987], ["Cd", "3a", 0, 0, 0.5955], ["Cd", "3a", 0, 0, 0.7976], ["Se", "3a", 0, 0, 0.6471], ["S", "3a", 0, 0, 0.0494], ["S", "3a", 0, 0, 0.2461], ["S", "3a", 0, 0, 0.4483], ["S", "3a", 0, 0, 0.8472]], "relaxed_in": "r²SCAN+rVV10", "starting_structure": "a calculated one from the Alexandria database"}, "ground_state": {"method": "r²SCAN+rVV10", "program": "dft", "energy_above_hull_meV_per_atom": 7, "magnetic_order": "none"}, "notes_on_the_results": {"notes": ["By Löwdin's projections, S2's p orbital along the axis of Vzz holds 1.75 electrons, and the two across it 1.75 each on average; S3's p orbital along the axis of Vzz holds 1.75 electrons, and the two across it 1.75 each on average; S4's p orbital along the axis of Vzz holds 1.75 electrons, and the two across it 1.75 each on average. These counts move charge from anions to cations, so they compare only between sites with like neighbours, and to about 0.03 electron. So small an imbalance says little about the gradient."]}, "run_times": {"this_property": ["r²SCAN+rVV10 single point with electric field gradients (10 atoms, 196 k-points): 14 s on 4 vCPUs (AMD EPYC).", "r²SCAN+rVV10 single point (10 atoms, 196 k-points): 15 s on 4 vCPUs (AMD EPYC).", "Together these used 1.9 vCPU-minutes."]}}